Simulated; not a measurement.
{"formula": "Rb4CaF6", "space_group": "R-3c", "property": "effective masses", "method": {"name": "r²SCAN without spin–orbit coupling or phonons, as the bare bands' conductivity masses, averaged over each edge's carriers at 300 K", "program": "The DFT code and BoltzTraP2 26.3.1", "known_error": "We have no test on bands as narrow as its holes', whose masses depend strongly on the functional, and whose real carriers often hop as small polarons, while in our tests the electrons' masses of 12 semiconductors were 8% off HSE06's."}, "notes": ["A carrier's mass is the harmonic mean over directions.", "The distance to the next band is the least at one k-point, among the states within 0.1 eV of the edge.", "A density-of-states mass gives the effective density of states at 300 K, and can lie under the conductivity mass where a band isn't parabolic.", "Values are capped at 50 mₑ. A heavier mass is only rough, and the interpolation's noise can make it far too light.", "The remaining notes are on the crystal's structure and ground state.", "The gap of a halide in r²SCAN is typically 25 to 35% too narrow, by our tests."], "caution": "Some of these results are doubtful; see the notes after them.", "values": {"electron_mass_mₑ": 0.55, "electron_masses_by_direction_mₑ": {"in the ab plane": 0.54, "along c": 0.57}, "electron_density_of_states_mass_mₑ": 0.54, "effective_density_of_conduction_states_at_300_K_per_cm3": 1e+19, "conduction_bottom_at": "Γ", "distance_to_the_next_conduction_band_eV": 1.42, "hole_mass_mₑ": 42, "hole_masses_by_direction_mₑ": {"in the ab plane": "over 50", "along c": 32}, "hole_density_of_states_mass_mₑ": 23, "effective_density_of_valence_states_at_300_K_per_cm3": 2.7e+21, "valence_top_at": "Γ", "distance_to_the_next_valence_band_eV": 0.0}, "structure": {"cell": {"a": 10.722, "c": 13.441}, "sites": [["Rb", "6a", 0, 0, 0.25], ["Rb", "18e", 0.3607, 0, 0.25], ["Ca", "6b", 0, 0, 0], ["F", "36f", 0.0234, 0.181, 0.4022]], "relaxed_in": "r²SCAN", "starting_structure": "a calculated one from the Alexandria database"}, "ground_state": {"method": "r²SCAN", "program": "dft", "energy_above_hull_meV_per_atom": 18, "magnetic_order": "none"}, "notes_on_the_results": {"notes": ["Holes, whose edge lies at Γ: 51 mₑ in the ab plane and 31.9 along c, with a harmonic mean of 42.3. Their density-of-states mass, with all bands and valleys, is 22.6 mₑ. At the edge's own wavevector, the next band lies 0.02 eV lower. Among the states within 0.1 eV of the edge, that vertical distance falls to zero.", "A check of the slopes at some points suggests that the interpolation makes the holes about 11% too heavy."]}, "run_times": {"this_property": ["r²SCAN single point with band energies, 5 runs (22 atoms, 3×3×3 k-mesh): from 14 s (bands at 23 k-points) to 79 s (bands at 320 k-points) on 16 vCPUs (Intel Xeon), summing to 3.1 min.", "BoltzTraP2, band interpolation and Boltzmann transport (22 atoms, 23 bands, 152 irreducible k-points): 9 s on 4 vCPUs (AMD EPYC).", "Together these used 50 vCPU-minutes."]}}